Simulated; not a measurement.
{"formula": "Zn2PN3", "space_group": "Cmc2_1", "property": "relaxed structure and ground state", "method": {"name": "OFR2", "program": "VASP 6.6.1", "in_general": "The crystal is relaxed with density functional theory in VASP, a plane-wave PAW code, using OFR2, a meta-GGA functional that takes the density's Laplacian in place of the orbitals' kinetic energy, with spin. DFT starts from a learned potential's guess (PET-MAD or PET-OMat) where that lies near the starting structure, and from the starting structure too where the guess goes far. A few collinear magnetic orders are tried wherever a moment survives, and the relaxation keeps the starting symmetry unless such an order lowers it. All this is at 0 K, for perfectly ordered crystals, without zero-point energy, spin–orbit coupling, a Hubbard U or long-range dispersion forces. VASP gives the energies, forces and stresses, and our own optimiser moves the atoms and the cell, with the stress corrected for the finite cutoff. In our tests 14 of 17 magnets with up to four atoms gave a result, for 4 to 38 core-hours each, and most larger ones hadn't after three hours on 16 CPUs. Its stress missed its energy's slope by enough to move the volumes of elemental H, Mn and Fe by 4 to 5%, and its forces on Zr were noisy by up to 0.08 eV/Å. Two elements that it doesn't take here converged in it to energies that seem too low by over 0.1 eV per atom, and a compound could do the same.", "caveats": ["In our tests this functional took one or more elements, which it isn't run on, to energies that seem too low by over 0.1 eV per atom. A compound could do the same."]}, "structure": {"cell": {"a": 9.308, "b": 5.438, "c": 4.952}, "sites": [["Zn", "8b", 0.1645, 0.1593, 0], ["P", "4a", 0, 0.3396, 0.4854], ["N", "4a", 0, 0.3778, 0.8339], ["N", "8b", 0.1459, 0.1948, 0.4013]], "relaxed_in": "OFR2", "starting_structure": "a calculated one from the Materials Project", "before_relaxation": {"space_group": "Cmc2_1", "cell": {"a": 9.332, "b": 5.45, "c": 4.93}, "sites": [["Zn", "8b", 0.1648, 0.1592, 0], ["P", "4a", 0, 0.3404, 0.4871], ["N", "4a", 0, 0.3821, 0.8326], ["N", "8b", 0.1441, 0.1962, 0.4048]]}}, "values": {"volume_Å3_per_atom": 10.44, "density_g_per_cm3": 5.4, "formation_energy_eV_per_atom": -0.477, "band_gap_eV": 2.6, "least_direct_gap_eV": 3.26, "magnetic_order": "none"}, "notes_on_the_results": {"notes": ["Relaxed Zn₂PN₃: space group Cmc2_1, 12 atoms in the primitive cell, 10.44 Å³ per atom, 5.40 g/cm³", "Neighbours: Zn has 4 N (1 at 1.99, 2 at 2.00 and 1 at 2.11 Å) [ZnN₄ tetrahedron, angles 106 to 114°]. P has 4 N (2 at 1.62, 1 at 1.71 and 1 at 1.74 Å). N1 has 2 P at 1.71 and 1.74 Å (123° apart) and 2 Zn at 2.11 Å. N2 has 1 P at 1.62 Å and 3 Zn (1 at 1.99 and 2 at 2.00 Å). The shortest Zn–Zn distance is 3.02 Å.", "Formation energy: −0.477 eV per atom, from hcp Zn (space group P6_3/mmc), black P (space group Cmce; measured enthalpies usually start from red P or else from white P, which lies higher) and N₂ molecules.", "Magnetism: no moments survive from a start with parallel spins.", "Band gap (OFR2): 2.60 eV, indirect, from a point near k = (1, 0.32, 0) to Γ. The least direct gap is 3.26 eV, at Γ. Here k is in the reciprocal axes of the conventional cell."]}, "run_times": {"this_calculation": ["VASP, OFR2 single point, 2 runs (12 atoms): 1.9 min (48 k-points, spin-polarised, light settings) and 3.1 min (144 k-points) on 4 vCPUs (AMD EPYC).", "The learned potential PET-OMat, finite-difference Hessian to precondition DFT's relaxation (12 atoms): 9 s on 4 vCPUs (Intel Xeon).", "VASP, OFR2 relaxation (12 atoms, 48 k-points, 3 steps): 83 s on 16 vCPUs (Intel Xeon).", "VASP, OFR2 single point with band energies (12 atoms, 72 k-points, bands at 135 k-points): 2.9 min on 16 vCPUs (AMD EPYC).", "Together these used 89 vCPU-minutes."]}}